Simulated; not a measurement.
{"formula": "HfW2O8", "space_group": "P2_13", "property": "point defect", "of": {"defect": "interstitial H"}, "method": {"name": "r²SCAN supercell at one k-point, searched from several starting structures in PBEsol, corrected for its size, and set against HSE06's band edges", "program": "VASP 6.6.1, with our DFT code for the band edges and the permittivity, and pydefect 0.10.1 for the correction"}, "notes": ["Charges from +1 to −1 were calculated, in a supercell of 88 atoms whose images lie 13.0 Å apart. There, at one mean-value k-point, away from Γ, VASP relaxed eleven defect structures with PBEsol, and then, with r²SCAN, the best at each charge that the defect held. A relaxation stops, often at its first step in the second functional, once it is predicted to gain under 4 meV more in the first or 8 meV in the second, and that gain is counted. One that runs out of steps may have up to 50 meV left. The size correction (after Kumagai and Oba) uses a static permittivity of 10.3.", "The remaining notes are on the crystal's structure and ground state.", "In a wide-gap oxide of Ti, V, Nb, Ta, Mo or W, the gap in r²SCAN is typically 0 to 15% below the measured edge of absorption, by our tests."], "caution": "Some of these results are doubtful; see the notes after them.", "structure": {"cell": {"a": 9.171}, "sites": [["Hf", "4a", 0.2515, 0.2515, 0.2515], ["W", "4a", 0.5913, 0.5913, 0.5913], ["W", "4a", 0.8509, 0.8509, 0.8509], ["O", "4a", 0.4834, 0.4834, 0.4834], ["O", "4a", 0.7418, 0.7418, 0.7418], ["O", "12b", 0.038, 0.8069, 0.8178], ["O", "12b", 0.0446, 0.3028, 0.188]], "relaxed_in": "r²SCAN", "starting_structure": "a calculated one from the Materials Project"}, "values": {"host_band_gap_eV": 5.44, "stable_charges": [1, 0, -1], "transition_levels": [{"charges": "+1/0", "above_valence_band_eV": 4.09, "below_conduction_band_eV": 1.34}, {"charges": "0/-1", "above_valence_band_eV": 4.29, "below_conduction_band_eV": 1.15}], "formation_energy_with_fermi_level_at_valence_band_top_eV": {"+1": -2.63, "0": 1.47, "-1": 5.76}, "formation_energy_with_fermi_level_in_mid_gap_eV": 0.09, "growth_for_these_energies": {"favours_the_defect": "most", "chemical_potentials_from_elements_at_0_K_eV": {"H": -0.71}, "in_equilibrium_with": ["H₂ gas at 1000 K and 1 bar"]}, "unpaired_electrons": {"+1": 0, "0": 1, "-1": 0}, "capture_of_a_carrier": {"charge_before": 0, "captures": "hole", "zero_phonon_line_eV": 4.1, "relaxation_energy_eV": 0.81, "mean_phonon_energy_meV": 101, "huang_rhys_factor": 8.0, "classical_barrier_to_nonradiative_capture_eV": 3.33, "emission_peak_if_radiative_eV": 3.29, "emission_width_at_300_K_eV": 0.69}}, "ground_state": {"method": "r²SCAN", "program": "our DFT code", "energy_above_hull_meV_per_atom": 40, "magnetic_order": "none"}, "notes_on_the_results": {"notes": ["Aligned by the mean electrostatic potential, HSE06's valence-band top lies 0.69 eV below r²SCAN's, and its conduction-band bottom 0.42 eV above r²SCAN's, whose gap is 4.33 eV with the supercell's settings. These values leave out spin–orbit coupling, which narrows the ground state's gap by 0.07 eV. Unless it is said below, a deep level stays put while those edges move, so its depth changes by that edge's shift.", "At a charge of +1, it has 1 O at 0.98 Å. At a charge of 0, with one unpaired electron and 68% of the atoms' spin on one W, it has 1 O at 0.97 Å. At a charge of −1, it has 1 W at 1.71 Å, and one O atom has moved 0.9 Å off its site.", "At a charge of 0 the defect can capture a hole from the valence-band top, which frees 4.10 eV. The atoms then move, by 2.2 amu^½ Å in mass-weighted distance, and give 0.81 eV to phonons, so the emission peaks at 3.29 eV. Of that relaxation, 0.30 eV is the correction for the cell's size, mostly for the ions' polarisation beyond it. The motion and its forces are only those within the cell. By the forces that set off that motion, the phonons' mean energy is 101 meV, and so the Huang–Rhys factor is 8.0. That makes the band 0.67 eV wide at half its height in the cold, and 0.69 eV at 300 K. The two states' parabolas cross 3.3 eV up, which is the classical barrier to capture without light. Any error in HSE06's gap passes into these energies. Stiff modes rule the phonons' mean energy, so the Huang–Rhys factor is a lower bound. The hole is taken from its band's edge, though by this method it first traps itself in this crystal, by 1.05 eV, which would lower the zero-phonon line by as much. In our tests in GaN, this method's emission peaks were 0.15 to 0.9 eV too low.", "H₂ is taken as no richer than at 1000 K and 1 bar, and all else is at 0 K. Steam and hydrogen's other gaseous compounds are counted only as solids at 0 K, so in a crystal that hydrogen reduces easily the true formation energy is higher. With the Fermi level less than 2.63 eV above the valence-band top its energy is below zero, so it would form until it had pushed the Fermi level back.", "The charge 0 is stable by only 0.10 eV, which is within this method's error, so it may not be stable at all. Only its likeliest places were calculated, so a lower one may have been missed. Only the nearest neighbours are listed, so longer bonds may be left out. In such a compound of W, HSE06's gap may be too wide as well as too narrow, and the levels' depths err with it. The edges' error also passes into the formation energies of charged states, and of those with a shallow or localised carrier."], "on_the_method": {"known_error": "This sort of defect wasn't checked systematically, but donors' levels deeper than 0.1 eV were 0.4 eV from measured ones on average, and anion vacancies' 0.6 eV; formation energies were 0.5 eV off for Schottky and Frenkel pairs, nearly all in halides, and a like calculation of neutral oxygen vacancies was 0.8 eV off."}}, "run_times": {"this_property": ["Our DFT code, HSE06 single point with band energies (44 atoms, 2×2×2 k-mesh, bands at 1 k-point): 3.5 min on 16 vCPUs (AMD EPYC).", "Our DFT code, r²SCAN single point with band energies (44 atoms, 32 k-points, bands at 4 k-points): 16 s on 16 vCPUs (AMD EPYC).", "Our DFT code, r²SCAN DFPT Γ-point phonons, permittivity and Born charges with their ground state (44 atoms, 3×3×3 k-mesh, further k-points of its own for the field's response): 4.9 min on 16 vCPUs (AMD EPYC).", "pydefect, finite-size charge corrections, 13 runs: 2 to 4 s each on 4 vCPUs (AMD EPYC), summing to 35 s.", "Its runs, timed or not, include those on the perfect crystal, and any on an element, but not those behind its hull of competing phases."]}}